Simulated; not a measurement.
{"formula": "Pd3Cu4Au", "space_group": "P4/mmm", "property": "Mössbauer parameters", "of": {"nucleus": "197Au"}, "method": {"name": "r²SCAN", "program": "dft", "known_error": "Those of linear gold(I) were 11 to 38% too small, and those of square-planar gold(III) up to 1.9 mm/s off, most of all where the measured one is near zero."}, "notes": ["Spin–orbit coupling is left out, which can move the gradients at and beside Au. In our tests it moved some heavy elements' by next to nothing, and Bi's in Bi₂Se₃ by over half."], "structure": {"cell": {"a": 3.023, "c": 11.834}, "sites": [["Pd", "1a", 0, 0, 0], ["Pd", "2g", 0, 0, 0.2464], ["Cu", "2h", 0.5, 0.5, 0.1225], ["Cu", "2h", 0.5, 0.5, 0.368], ["Au", "1b", 0, 0, 0.5]], "relaxed_in": "r²SCAN", "starting_structure": "a calculated one from the Alexandria database"}, "values": {"sites": {"Au": {"isomer_shift_mm_per_s": null, "quadrupole_splitting_mm_per_s": -0.75, "Vzz_1e21_V_per_m2": -7.06, "asymmetry": 0, "Vzz_axis": "along c"}}}, "ground_state": {"method": "r²SCAN", "program": "dft", "energy_above_hull_meV_per_atom": 14, "magnetic_order": "none"}, "notes_on_the_results": {"notes": ["The parameters are for atoms at rest. Velocities are for the γ ray of 77.3 keV. The splitting has the sign of eQVzz, for the ground level's tabulated quadrupole moment Q of +547 mb (Stone, IAEA, INDC(NDS)-0833, 2021).", "At Au the isomer shift comes out as +1.28 mm/s.", "By Löwdin's projections in the DFT code, Au's d orbitals hold 9.76 electrons, and dxy + dx²−y² − (dxz + dyz)/2 − dz² is 0.00, with z along the axis of Vzz. These counts move charge from anions to cations, so they compare only between sites with like neighbours, and to about 0.03 electron. A positive imbalance makes Vzz more positive, but uneven p orbitals, which aren't counted, often outweigh it.", "The isomer shift is against a source in Pt, from the density at the nucleus by a straight line that is fitted to the measured shifts of 12 sites. It misses those by nearly a fifth of their range, so the shift isn't given as a value."]}, "run_times": {"this_property": ["r²SCAN single point with electric field gradients (8 atoms, 3,610 k-points): 49 s on 4 vCPUs (Intel Xeon).", "r²SCAN single point with electric field gradients on a coarser k-mesh as a check (8 atoms, 1,734 k-points): 39 s on 4 vCPUs (Intel Xeon).", "r²SCAN single point (8 atoms, 768 k-points): 28 s on 4 vCPUs (AMD EPYC).", "Together these used 7.7 vCPU-minutes."]}}